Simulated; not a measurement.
{"formula": "TiNiRhPt", "space_group": "Pmmm", "property": "plasma frequency and Fermi velocity", "method": {"name": "r²SCAN", "program": "The DFT code and BoltzTraP2 26.3.1", "known_error": "In our tests on 28 metals, its plasma frequencies missed the measured ones by 13% in the median and were mostly too high, most of all in the magnets Fe and FeSn, at 1.7 and 2.6 times the measured."}, "notes": ["BoltzTraP2 interpolated the bands from 588 irreducible k-points. The sums over the Fermi surface are at 300 K, without spin–orbit coupling. The plasma frequency is Drude's, unscreened. All electrons are taken to have one mean free path λ, which isn't calculated. Correlations that make electrons heavier are left out.", "These are the figures of the magnetic order that is given, and can change much with that order.", "The remaining notes are on the crystal's structure and ground state.", "r²SCAN can give a metal moments that are too large, or that the real one lacks, and can choose the wrong order."], "values": {"plasma_frequency_eV": 4.0, "rms_fermi_velocity_1e5_m_per_s": 4.83, "resistivity_times_mean_free_path_1e-16_ohm_m2": 16.0, "lowest_plasma_frequency_eV": 3.41, "highest_plasma_frequency_eV": 4.42, "resistivity_times_mean_free_path_along_best_axis_1e-16_ohm_m2": 13.3, "resistivity_times_mean_free_path_along_worst_axis_1e-16_ohm_m2": 21.2, "spin_polarisation_of_current_percent": -26}, "structure": {"cell": {"a": 3.651, "b": 3.786, "c": 3.917}, "sites": [["Ti", "1a", 0, 0, 0], ["Ni", "1g", 0, 0.5, 0.5], ["Rh", "1f", 0.5, 0.5, 0], ["Pt", "1d", 0.5, 0, 0.5]], "relaxed_in": "r²SCAN", "starting_structure": "a calculated one from the Alexandria database"}, "ground_state": {"method": "r²SCAN", "program": "dft", "energy_above_hull_meV_per_atom": 0, "magnetic_order": "ferromagnetic"}, "notes_on_the_results": {"notes": ["The plasma frequency is 4.42 eV along c, 4.10 along b and 3.41 along a, with a root mean square of 4.00.", "The resistivity times λ is 13.3 × 10⁻¹⁶ Ω m² along c, 15.3 along b and 21.2 along a, with a harmonic mean of 16.0.", "The mean plasma frequency is 2.43 eV for the majority spin and 3.17 eV for the minority spin, which add in squares. In these sums the two spins have 0.07 and 0.28 states per eV and atom, with root-mean-square velocities of 6.41 and 4.32 × 10⁵ m/s. With one relaxation time, the current's spin polarisation is 26%, in favour of the minority spin."]}, "run_times": {"this_property": ["r²SCAN single point with band energies, 3 runs (4 atoms, 4,004 k-points, spin-polarised): from 15 s (bands at 588 k-points) to 18 s (bands at 320 k-points) on 16 vCPUs (AMD EPYC), summing to 49 s.", "BoltzTraP2, band interpolation and Boltzmann transport, 2 runs (4 atoms, 12 bands): 18 s (225 irreducible k-points) and 25 s (588 irreducible k-points) on 4 vCPUs (AMD EPYC).", "Together these used 16 vCPU-minutes."]}}